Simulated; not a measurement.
{"property": "capture of carriers at a defect's level", "host": "monoclinic HfO₂", "formula": "HfO2", "space_group": "P2_1/c", "defect": "C on a site of O next to Sr on a site of Hf", "symbol": "C_O–Sr_Hf", "level": "(0/-1)", "lies_on": "site 2 of O's 2 kinds (3 Hf at a mean 2.08 Å in the crystal)", "method": "Every value is calculated by DFT, and not measured, in our plane-wave PAW DFT code. Each is under its method's name: the screened hybrid HSE06; DD-r²SCAN, which is r²SCAN with a share of 1/ε∞ = 0.22 of unscreened exact exchange; the middle-range hybrid HISS; or plain r²SCAN, whose gap is too narrow. The cell has 144 sites, on r²SCAN's lattice, with one mean-value k-point and smooth cutoffs centred on 510 eV (HSE06 and HISS) and 540 eV (DD-r²SCAN and r²SCAN). Each charge's start came from a search of many sites, shapes and spins in r²SCAN and HSE06, on an earlier build. HSE06 relaxed those starts. To find two states that a downhill path joins, one charge's structure is then given the other charge and relaxed. Each method relaxed both states at those spins, and followed each along the line through the minima, with closed shells kept unpolarised. Lower electronic states were searched for at both minima's structures, and not at the other points. The points take a looser SCF tolerance than the default, which moved a test's energy by under 0.2 meV. Where the carrier leaves its orbital on the defect, the difference of the two curves is extended as a straight line. Levels have Kumagai and Oba's correction (Phys. Rev. B 89, 195205), and count from that method's own band edges. The ions beyond the cell are added, as a second vibration that a point charge displaces, to the relaxation energies, Huang–Rhys factors, light, barriers and cross-sections. Cross-sections follow Alkauskas, Yan and Van de Walle (Phys. Rev. B 90, 075202), on each method's anharmonic curves. All take HSE06's electron–phonon coupling with the bands within 26 meV of the edge, uncorrected for the cell's charge, and a point charge's Sommerfeld factor at HSE06's harmonic mean mass. That analysis is by our own code. There is no spin–orbit coupling, dispersion term, vibrational entropy or narrowing of the gap by vibrations.", "lab_check": {"result": "This kind missed most of the marks that were set before it was compared with measurements. Only its levels passed. The figures are HSE06's, mostly for Si, Ge and GaN, and no gate oxide or silicon nitride was checked.", "levels": "Passed in HSE06 and DD-r²SCAN, and missed in the other two. 55 of 57 were found, and missed by 0.13 eV on average (10% of the gap), and by up to 0.67. DD-r²SCAN's missed by 0.13, HISS's by 0.18 and r²SCAN's by 0.28. Differences within a host missed by 0.14 eV, which is 90% of their mean size, though those over 0.2 eV had the right sign in 93% of pairs. The only three in oxides (Ga₂O₃ and ZnO) were all about 0.4 eV too shallow (34 to 71% of their depth). HSE06's gaps of GaN and AlN are 8% too narrow, and the other hybrids' 5 to 16% too wide. Oxides' gaps may be further off.", "relaxation_energies": "Missed. 20 were too large by 0.17 eV on average (53% of the measured mean), as an offset and not a factor, and the other hybrids' were larger still. In GaN about 0.07 eV of that comes from how the measured ones are defined. Changes within a host were good to 28%, and those over 0.1 eV had the right sign in 96% of pairs. Ten phonon energies were 37% too low, largely as they leave out the ions beyond the cell.", "light": "Missed. All 16 energies were too low, by 0.45 eV on average (17%; DD-r²SCAN's missed by 12% and HISS's by 11%) and by up to 1.3 in ZnO, though changes over 0.2 eV within a host all had the right sign. Ten widths in GaN were within 11% on average, but their order was unreliable.", "cross_sections": "Missed badly. 30 of 44 got a value. The 16 that release under three times their relaxation energy were off by a median factor of 10, and by up to 10⁵. The other 14 were off by a median factor of about 6,000, and by up to 10¹⁰ or more, nearly all too low, as were all 7 at attractive centres.", "barriers": "Missed. The cross-sections' own had a value for only 11, which missed by 0.02 eV on average, or as much as their size. Of the 16 classical barriers on the curves, 8 were under 0.1 eV, and the rest were 0.12 to 2.3 eV. So a high barrier or a small cross-section here doesn't show that the real capture is slow."}, "known_error": "A random sample, of 69 levels of 25 defects, was repeated in HSE06 in a cell about twice as large, at one k-point. In gaps over 2 eV the levels moved by 0.3% of the gap on average, the relaxation energies by 1.5% of their mean and the barriers by 5% of theirs. In narrower gaps those were 1.3%, 7% and 27%, the last mostly in a few cases. Cross-sections typically moved under twofold, but at worst by over 10⁵ (in Ge). By the later, fuller set of those repeats, about one in nine distances between the minima, and one in seven Huang–Rhys factors, moved by 10% or more. Searching 26 crossings in all coordinates changed their barriers by about 20% of their mean, and lowered 5 by over 0.1 eV. In a small cell, VASP's HSE06 repeated 172 sums of the two relaxation energies to 0.3% of their mean in the wider gaps, and to 0.5% in the narrower. In one more it ended in another electronic state, and was 55% higher. A barrier that rests on an extended curve is rough. Searching 61 defects again, with three times the random moves, found a lower state at 7 of their 183 stable charges (4%).", "definitions": "Q is the mass-weighted distance along the straight line from the higher charge's minimum (x = 0) to the lower's (x = 1). A charge's relaxation energy is its energy at the other's structure above its own minimum. Its phonon energy is from the cell's curvature along Q about that minimum, and its Huang–Rhys factor counts the phonons in its relaxation. A barrier on the curves is the least classical energy at which the two states meet, with the carrier at its band's edge. Tunnelling or a crossing off the line can make a real activation energy far lower, and a repulsive centre's field adds to it. Marcus's is (released − λ)²/4λ, for the mean relaxation energy λ, where the two are within twofold. A capture is inverted if it releases more than the final charge's relaxation energy. Light's energies are vertical ones, between the level and that band's edge. They're given where they lie in the gap and both charges keep the carrier on the defect, and don't show that it glows. A width is at half height, for a Gaussian. It takes one vibration along the line for all those in the cell, and so is narrower than they would give wherever soft and stiff ones both take part. A cross-section is for direct capture by many phonons alone, into one final structure, and is the coefficient over √(3kT/m), with the density-of-states mass. It leaves out capture through excited or hydrogen-like states, other vibrations, Auger capture and light, so a real one can be far larger. The carrier is taken to be in its band, though many oxides trap holes by themselves. A host's atom between the sites, with an empty site beside it, has sometimes just swung aside by about 1 Å, with its bonds whole. A small v is a vacancy.", "notes_with_values_in_HSE06_unless_they_name_another_method": ["In this host HSE06 traps a hole with no defect, about 0.11 eV from its band's edge. So a defect binds one only by as much as its level is deeper than that.", "Some of these results are doubtful; see the notes after them."], "band_gap_eV": {"HSE06": 5.72, "DD-r²SCAN": 6.58, "HISS": 6.58, "r²SCAN": 4.59}, "level_above_valence_band_eV": {"HSE06": 3.33, "DD-r²SCAN": 3.58, "HISS": 3.79, "r²SCAN": 2.43}, "distance_between_the_minima_u½Å": {"HSE06": 7.44, "DD-r²SCAN": 7.39, "HISS": 7.39, "r²SCAN": 7.41}, "longest_move_of_an_atom_Å": {"HSE06": 0.68, "DD-r²SCAN": 0.68, "HISS": 0.68, "r²SCAN": 0.69}, "part_of_each_relaxation_energy_from_ions_beyond_the_cell_eV": 0.28, "states": [{"charge": 0, "net_spin_μB": 0, "structure_in_HSE06": "One C lies between the sites, with 2 O at 1.45 to 1.55 Å, 3 Hf at 2.15 to 2.45 Å and 1 Sr at 2.74 Å. One Sr lies on a 7-fold site of Hf, with 6 O at 2.27 to 2.55 Å and 1 C at 2.74 Å. A 3-fold site of O is empty, 1.25 Å from the C and 1.81 Å from the Sr. Those two atoms are 2.74 Å apart.", "relaxation_energy_eV": {"HSE06": 1.88, "DD-r²SCAN": 1.84, "HISS": 1.9, "r²SCAN": 1.7}, "phonon_energy_meV": {"HSE06": 49, "DD-r²SCAN": 49, "HISS": 52, "r²SCAN": 45}, "Huang_Rhys_factor": {"HSE06": 36.0, "DD-r²SCAN": 35.0, "HISS": 34.0, "r²SCAN": 35.0}}, {"charge": -1, "net_spin_μB": 1, "structure_in_HSE06": "One C lies between the sites, with 1 O at 1.44 Å, 3 Hf at 2.13 to 2.70 Å and 1 Sr at 2.74 Å. One Sr lies 0.38 Å from a 7-fold site of Hf, with 6 O at 2.27 to 2.64 Å and 1 C at 2.74 Å. A 3-fold site of O is empty, 1.11 Å from the C and 1.68 Å from the Sr. Those two atoms are 2.74 Å apart.", "relaxation_is_a_rough_one_from_an_extended_curve_in": "HSE06, DD-r²SCAN, HISS and r²SCAN", "relaxation_energy_eV": {"HSE06": 3.59, "DD-r²SCAN": 3.6, "HISS": 4.04, "r²SCAN": 3.43}, "phonon_energy_meV": {"HSE06": 27, "DD-r²SCAN": 28, "HISS": 29, "r²SCAN": 26}, "Huang_Rhys_factor": {"HSE06": 130.0, "DD-r²SCAN": 120.0, "HISS": 130.0, "r²SCAN": 120.0}}], "electron_capture": {"reaction": "C_O–Sr_Hf(0) + e⁻ → C_O–Sr_Hf(-1)", "centre": "neutral", "energy_released_eV": {"HSE06": 2.39, "DD-r²SCAN": 3.0, "HISS": 2.79, "r²SCAN": 2.15}, "barrier_rests_on_an_extended_curve_in": "HSE06, DD-r²SCAN, HISS and r²SCAN", "barrier_on_the_curves_eV": {"HSE06": "0.1 to 0.2, by where the extension begins", "DD-r²SCAN": 0.08, "HISS": "0.1 to 0.2, by where the extension begins", "r²SCAN": "0.1 to 0.2, by where the extension begins"}, "Marcus's_barrier_eV": {"HSE06": 0.01, "DD-r²SCAN": 0.01}, "absorbed_light_that_frees_the_carrier_eV": {"HSE06": 4.27, "DD-r²SCAN": 4.84, "HISS": 4.69, "r²SCAN": 3.85}, "direct_multiphonon_cross_section_at_300_K_cm²": {"DD-r²SCAN": 3.7e-15}, "in_HSE06": {"coupling_eV_per_u½Å": 0.018, "coupling_taken_at": "C_O–Sr_Hf(-1)", "Sommerfeld_factor_at_300_K": 1.0}}, "hole_capture": {"reaction": "C_O–Sr_Hf(-1) + h⁺ → C_O–Sr_Hf(0)", "centre": "attractive", "energy_released_eV": {"HSE06": 3.33, "DD-r²SCAN": 3.58, "HISS": 3.79, "r²SCAN": 2.43}, "barrier_on_the_curves_eV": {"HSE06": "not found, as the level stops moving", "DD-r²SCAN": "not found, as the level stops moving", "HISS": "not found, as the level stops moving", "r²SCAN": "not found, as the level stops moving"}, "Marcus's_barrier_eV": {"HSE06": 0.03, "DD-r²SCAN": 0.07}, "emitted_light_eV": {"HSE06": 1.45, "DD-r²SCAN": 1.74, "HISS": 1.89, "r²SCAN": 0.74}, "no_cross_section": "The curves give none."}, "agreement_between_methods": {"the_level_lies": {"in the gap's upper half": "HSE06, DD-r²SCAN, HISS and r²SCAN"}, "the_electron's_capture_is": {"not inverted": "HSE06, DD-r²SCAN, HISS and r²SCAN"}, "the_hole's_capture_is": {"inverted": "HSE06, DD-r²SCAN, HISS and r²SCAN"}, "range_of_λ_among_the_hybrids_as_percent_of_its_mean": 9}, "atoms_in_HSE06": {"orbital_that_takes_the_carrier": "By Löwdin's projections at x = 0.5 and one k-point, which can make like atoms differ, it has 49% on C1 (mostly p), 16% on O1 (mostly p), 9% on Hf2 (mostly d) and 6% on O2 (mostly p), and 2% on the half of the atoms that is furthest from the defect.", "bonds_and_near_distances_that_change_most_Å_from_0_to_-1": ["O1–C1 1.455 → 2.634", "O1–Hf5 2.817 → 2.172", "Hf2–O2 2.300 → 2.809", "Hf3–C1 2.448 → 2.698", "Hf6–O10 2.392 → 2.195", "O1–Hf4 2.325 → 2.135"], "columns": "atom | place at x = 0, in Å from the defect's middle | move to x = 1, in Å | moments at x = 0 and 1, in μB | Bader charges likewise", "nearest_atoms": ["C1 | -1.27 0.04 -0.22 | 0.08 -0.66 -0.14 | 0.00 0.54 | -0.15 -0.59", "Sr1 | 1.41 0.43 0.25 | -0.12 -0.05 0.02 | 0.00 0.02 | 1.59 1.60", "O1 | -1.71 1.38 -0.56 | -0.28 0.47 -0.23 | 0.00 0.03 | -1.26 -1.40", "O2 | -2.32 -0.83 -0.95 | -0.09 0.07 -0.16 | 0.00 0.10 | -1.26 -1.27", "Hf1 | -0.74 0.22 -2.29 | -0.06 0.06 0.04 | 0.00 0.03 | 2.59 2.59", "Hf2 | -1.39 -2.02 0.78 | 0.09 -0.25 0.20 | 0.00 0.08 | 2.69 2.62", "O3 | 0.40 2.32 1.01 | -0.04 0.00 -0.02 | 0.00 0.00 | -1.34 -1.35", "O4 | 2.35 -1.01 1.80 | 0.01 0.00 0.00 | 0.00 0.00 | -1.40 -1.40", "O5 | 2.80 -1.09 -1.02 | -0.02 0.01 0.01 | 0.00 0.00 | -1.39 -1.40", "O6 | 0.91 1.19 -1.99 | -0.07 0.07 0.09 | 0.00 0.00 | -1.35 -1.35", "Hf3 | -3.58 0.61 0.36 | 0.09 0.04 -0.11 | 0.00 0.06 | 2.73 2.75", "O7 | 3.24 1.80 -0.85 | -0.01 -0.01 0.01 | 0.00 0.00 | -1.40 -1.40", "O8 | 2.78 1.71 1.97 | -0.03 0.01 -0.01 | 0.00 0.00 | -1.40 -1.40", "O9 | 0.45 -2.89 0.85 | 0.09 -0.11 0.10 | 0.00 0.01 | -1.38 -1.37", "Hf4 | -1.29 3.24 0.78 | -0.04 0.01 -0.10 | 0.00 0.00 | 2.74 2.74", "Hf5 | -3.19 2.81 -2.48 | 0.07 -0.01 0.10 | 0.00 0.00 | 2.76 2.77", "O10 | -2.42 4.05 -0.95 | -0.06 0.27 -0.04 | 0.00 0.00 | -1.43 -1.41", "Hf6 | -3.54 5.79 0.24 | 0.01 0.02 -0.01 | 0.00 0.00 | 2.76 2.77"]}, "curves_in_HSE06": {"columns": "x | Q in u½Å | the cell's energy in eV above its own minimum, of C_O–Sr_Hf(0) | of C_O–Sr_Hf(-1). Brackets mark a point that the curve leaves out, as one charge's electrons are changing their state there or before it, and a dash one that wasn't obtained.", "points": ["-0.30 | -2.26 | 2.681 | (5.198)", "-0.24 | -1.82 | 1.457 | (3.972)", "-0.18 | -1.31 | 0.616 | (3.127)", "-0.14 | -1.06 | 0.372 | (2.880)", "0.00 | 0.00 | 0.000 | (2.480)", "0.17 | 1.24 | 0.236 | (2.319)", "0.33 | 2.48 | 0.647 | 1.627", "0.50 | 3.72 | 1.018 | 0.946", "0.67 | 4.96 | 1.285 | 0.445", "0.83 | 6.20 | 1.451 | 0.121", "1.00 | 7.44 | 1.594 | 0.000", "1.18 | 8.81 | 1.913 | 0.179", "1.33 | 9.90 | 2.427 | 0.630", "1.48 | 10.99 | 3.273 | 1.432", "1.62 | 12.06 | 4.509 | 2.638"]}, "host_crystal": {"primitive_cell_Å": ["5.1136 0.0000 -0.0068", "0.0000 5.1816 0.0000", "-0.8647 0.0000 5.2237"], "supercell_matrix": [[-1, 2, -1], [1, 2, 1], [2, -1, -1]], "nearest_image_Å": 12.4, "means_over_directions_in_r²SCAN": {"optical_permittivity": 4.55, "static_permittivity": 17.6, "mean_longitudinal_optical_phonon_meV": 83}, "masses_of_one_band_and_valley_in_HSE06": {"electron": {"density_of_states": 1.6, "harmonic_mean": 1.3}, "hole": {"density_of_states": 3.1, "harmonic_mean": 2.7}}}, "notes_on_the_results": {"notes_with_values_in_HSE06_unless_they_name_another_method": ["In C_O–Sr_Hf(0), C has left its site.", "C_O–Sr_Hf(0) is never the lowest charge (a negative U), by at least 0.10 eV: +1 and -1 are equal at 3.33 eV from the valence band's edge.", "At the other charge's structure C_O–Sr_Hf(0) has a lower electronic state than the one whose values are given: by 0.07 eV in HSE06 (net spin 0 μB), 0.17 eV in DD-r²SCAN (net spin 0 μB), 0.11 eV in HISS (net spin 0 μB) and 0.11 eV in r²SCAN (net spin 0 μB).", "This C_O–Sr_Hf(-1) lies 0.10 eV above the lowest that was found at that charge, and so is metastable. The level between the two charges' lowest states is at 3.23 eV from the valence band's edge.", "In C_O–Sr_Hf(-1), C has left its site.", "In HSE06, DD-r²SCAN, HISS and r²SCAN the level stops moving along the line before it reaches the valence band. An excited state, which an extended curve may follow, or other motions could still take it there, so this doesn't show that holes are captured slowly.", "In HSE06 and HISS the carrier changes its orbital on the defect between the minima. The curves keep to one orbital, so barriers beyond that change are less sure.", "In HSE06, DD-r²SCAN, HISS and r²SCAN an atom moves by over 0.6 Å, so one straight vibration describes the change only roughly."]}, "run_times": ["HSE06 relaxation and search for lower electronic states in our DFT code, 4 runs (144 atoms): 31 to 60 s each on one H100.", "HSE06 in our DFT code: both charges' relaxations, the points of both curves, and the searches for lower electronic states (144 atoms): 325 s on one H100.", "HSE06 relaxation of the perfect supercell, and band edges in the primitive cell, in our DFT code (144 atoms): 19 s on one H200.", "HSE06 electron–phonon couplings with the band edges in our DFT code (144 atoms): 120 s on one H100.", "DD-r²SCAN in our DFT code: both charges' relaxations, the points of both curves, and the searches for lower electronic states (144 atoms): 373 s on one H100.", "DD-r²SCAN relaxation of the perfect supercell, and band edges in the primitive cell, in our DFT code (144 atoms): 17 s on one H200.", "HISS in our DFT code: both charges' relaxations, the points of both curves, and the searches for lower electronic states (144 atoms): 455 s on one H100.", "HISS relaxation of the perfect supercell, and band edges in the primitive cell, in our DFT code (144 atoms): 49 s on one H200.", "r²SCAN in our DFT code: both charges' relaxations, the points of both curves, and the searches for lower electronic states (144 atoms): 1,799 s on 32 vCPUs (AMD EPYC 9755).", "r²SCAN relaxation of the perfect supercell, and band edges in the primitive cell, in our DFT code (144 atoms): 20 s on 32 vCPUs (AMD EPYC)."]}